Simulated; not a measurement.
{"formula": "CeHg2Co3F12", "space_group": "C2/m", "property": "a calculation that gave no result", "of": {"calculation": "magnetocrystalline anisotropy", "settings": {"functional": "r2SCAN", "self-consistent": false}}, "method": {"name": "magnetocrystalline anisotropy, for the crystal as relaxed in r²SCAN+U (U = 1 eV on Ce and 2.3 eV on Co)", "program": "dft"}, "notes": ["The remaining notes are on the crystal's structure and ground state.", "In our tests on five chlorides and bromides, the gap in r²SCAN with a U was up to 1.5 eV too narrow. We have tested no fluoride, whose gap may be several eV too narrow.", "r²SCAN+U can choose the wrong magnetic order, or give one to a crystal that really has none.", "With a U, an order of the d orbitals can distort a crystal far more than it really does."], "caution": "The crystal's structure or ground state is in some doubt; see the notes after the results.", "structure": {"cell": {"a": 13.444, "b": 7.726, "c": 8.018, "beta": 125.45}, "sites": [["Ce", "2a", 0, 0, 0], ["Hg", "4i", 0.3828, 0, 0.3624], ["Co", "2c", 0, 0, 0.5], ["Co", "4f", 0.25, 0.25, 0.5], ["F", "4i", 0.063, 0, 0.806], ["F", "4i", 0.3027, 0, 0.5571], ["F", "8j", 0.1159, 0.1898, 0.5321], ["F", "8j", 0.1489, 0.1821, 0.1929]], "relaxed_in": "r²SCAN+U (U = 1 eV on Ce and 2.3 eV on Co)", "starting_structure": "a calculated one from the Alexandria database"}, "ground_state": {"method": "r²SCAN+U", "program": "dft", "energy_above_hull_meV_per_atom": 159, "magnetic_order": "ferrimagnetic", "kind_of_order_is_decided_in_this_method": false}, "notes_on_the_results": {"notes": ["The anisotropy is not settled, since the spins' response to spin–orbit coupling comes out unstable. An unstable response may be the method's fault, or the calculated collinear order may be no minimum.", "The remaining notes are on the crystal's structure and ground state.", "The crystal's relaxation moved far from the starting structure.", "The crystal's relaxation began in space group R-3m with 18 atoms in the primitive cell, and didn't keep that symmetry.", "The magnetic order is undecided, since the lowest states are too close to rank with confidence."]}, "run_times": {"this_calculation": ["r²SCAN single point with force-theorem magnetic anisotropy, stopped by an error, 3 runs (18 atoms, 60 k-points, spin-polarised): 8.2 to 12 min each on 16 vCPUs (Intel Xeon), summing to 30 min."]}}